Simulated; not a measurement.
{"formula": "YSc2Mg5", "space_group": "I4/mmm", "property": "electric field gradients and quadrupole couplings", "method": {"name": "r²SCAN", "program": "dft", "known_error": "In our tests on 74 crystals, none a known magnet or with a U, 83 quadrupole couplings lay typically 10% from the measured ones, but small ones can be far off, and in four salts with nearly degenerate d orbitals Fe's Mössbauer splittings were mostly 1.6 to 3 times too large."}, "notes": ["The gradients are for atoms at rest. Vzz is the tensor's principal value of largest size. A coupling is the size of eQVzz/h, for the isotope's tabulated quadrupole moment Q (Stone, IAEA, INDC(NDS)-0833, 2021). A site's number counts its element's sites in the structure's order.", "The gradients are those of the magnetic state, whose order, uneven filling of the orbitals or slight distortion can give a site a gradient or an asymmetry that the structure's symmetry forbids. Where it makes a site's atoms differ, the largest is given. An NQR line leaves out the hyperfine field of that order, which would split it."], "caution": "Some of these results are doubtful; see the notes after them.", "structure": {"cell": {"a": 5.138, "c": 14.533}, "sites": [["Y", "2a", 0, 0, 0], ["Sc", "4e", 0, 0, 0.2555], ["Mg", "2b", 0, 0, 0.5], ["Mg", "8g", 0, 0.5, 0.1294]], "relaxed_in": "r²SCAN", "starting_structure": "a calculated one from the Alexandria database"}, "values": {"sites": {"Y": {"Vzz_1e21_V_per_m2": -3.57, "asymmetry": 0.0}, "Sc": {"Vzz_1e21_V_per_m2": 1.12, "asymmetry": 0.0, "Vzz_axis": "along c", "isotope": "45Sc", "quadrupole_coupling_size_MHz": 5.98, "highest_NQR_line_MHz": 1.28}, "Mg1": {"Vzz_1e21_V_per_m2": 0.23, "asymmetry": 0.0, "isotope": "25Mg", "quadrupole_coupling_size_MHz": 1.1, "highest_NQR_line_MHz": 0.329}, "Mg2": {"Vzz_1e21_V_per_m2": -0.36, "asymmetry": 0.96, "isotope": "25Mg", "quadrupole_coupling_size_MHz": 1.73, "highest_NQR_line_MHz": 0.461}}}, "ground_state": {"method": "r²SCAN", "program": "dft", "energy_above_hull_meV_per_atom": 6, "magnetic_order": "ferromagnetic"}, "notes_on_the_results": {"notes": ["At Y, Mg1 and Mg2, a coarser mesh of k-points may change the gradient by up to a quarter, or by 0.04 × 10²¹ V/m² where it is small.", "Where the asymmetry is near 1, Vzz's sign and axis say little.", "The remaining notes are on the crystal's structure and ground state.", "DFT often gives a metal weak moments that the real one lacks, so this one's may not be real."]}, "run_times": {"this_property": ["r²SCAN single point with electric field gradients, 2 runs (8 atoms, spin-polarised): 24 s (972 k-points) and 37 s (2,048 k-points) on 16 vCPUs (AMD EPYC)."]}}